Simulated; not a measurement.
{"material": "amorphous SiO₂/largely crystalline HfO₂ with an oxide layer of 75% Gd and 25% Lu", "family": "dipole layers between amorphous silica and largely crystalline hafnia", "design": {"dopant": "Gd", "codopant": "Lu", "share": 25}, "added_cations_1e14_per_cm2": {"Gd": 5.44, "Lu": 1.81}, "method": "Learned potentials made this structure. NEP89 quenched the two films, and PET-MAD relaxed them, and then, with every mass set to 25 u, melted the middle of the stack at 5000 K, held it at 3200 K for 4.5 ps, cooled it to 1400 K in 9 ps and then to 100 K, and relaxed it. r²SCAN in VASP at 420 eV (PAW, Γ point, dipole correction) then relaxed it for up to 12 steps, towards 0.12 eV/Å. Atoms tagged 0 stayed where the potentials put them, and those tagged 2 moved as one body. A threshold shift is the vacuum step of a blank, which is the same stack with a layer of HfO₂, less this stack's. The learned potential is poor for open 4f shells, so it melted Y in place of Gd, and only the DFT relaxation tells the two apart. There Gd is trivalent, with its 4f electrons held in the core, so their levels are left out of the gap. Our DFT code has no PAW file of Eu, Gd or Yb with 4f in the core, so VASP calculated these cells. The undoped ones are our DFT code's.", "check_against_measurements": "This method missed its check: for six elements, differences between mean shifts were 0.32 V off, where 0.25 was allowed and predicting no change gives 0.44. That supports a large change's direction, and not its size. The other quantities are unchecked. Measured with Gd alone, in other stacks: about −0.35 V from a cap of unknown dose, though +0.11 V without the gate's silicon overlayer (Caraveo-Frescas et al., Applied Physics Letters, 2012). No measured shift was compared for Lu.", "limits": "There is no silicon channel, gate metal or fixed charge, and the layer was put at the interface by hand. The potentials have no explicit long-range electrostatics. PET-MAD's energies favour large dipoles more than r²SCAN's do, so it probably exaggerates differences between layers. The slab's free faces can set its gap. The melt's height is fixed by an assumed volume for each oxide, which the added thickness mostly repeats.", "note": "This is one small glass. Its step scatters from glass to glass by 0.6 to 1.2 V, depending on the layer, so only the mean of many is a prediction. A state's shares are of its weight inside VASP's PAW spheres, and another division would give other shares.", "zero_of_the_shifts": "The blank only adds HfO₂ to HfO₂, which should shift nothing, yet its vacuum step lies 0.26 ± 0.05 V from that of the stack with no layer, for an unknown cause. So the zero of these shifts is unsure by about that much, and those from the blank were mostly more negative than the measured ones.", "threshold_shift_of_all_cells_V": {"mean": -0.464, "standard_error": 0.085, "cells": 128, "mean_from_the_stack_with_no_layer": -0.2}, "r2SCAN": {"vacuum_step_hafnia_less_silica_eV": -0.548, "slab_gap_eV": 4.262, "highest_filled_state_shares": {"O": 0.92, "Si": 0.0, "Hf": 0.06, "Gd": 0.01, "Lu": 0.01}, "lowest_empty_state_shares": {"O": 0.21, "Si": 0.01, "Hf": 0.67, "Gd": 0.09, "Lu": 0.02}, "threshold_shift_V": -1.06, "largest_force_left_eV_per_angstrom": 0.17, "dopants": {"Gd": {"effective_coordination_number": 5.16, "oxygen_bond_angstrom": 2.291, "share_of_its_oxygens_on_Si": 0.46, "share_of_its_oxygens_on_Hf": 0.62}, "Lu": {"effective_coordination_number": 5.15, "oxygen_bond_angstrom": 2.193, "share_of_its_oxygens_on_Si": 0.45, "share_of_its_oxygens_on_Hf": 0.64}}, "Si_O_Si_bridges": 41, "oxygens_on_one_Si": 14, "O_O_bonds": 0}, "structure_from_the_learned_potentials": {"cell_angstrom": [10.5, 10.5, 29.0], "elements": "O O O Si O Si O Si O O O Si Si O Si O Si O O Si O O O Si Si O O O Si Si O Si O Si O Si O Si O Si O O Si O Si O O O O Si O O O O O O O O O O Si O Si O Si O O O O O Si O Hf Hf O Hf O O O O O O Hf O Hf Hf O Hf O Hf O O O O O Hf Hf Hf O O Hf O Hf O O O O Hf Hf O O O Hf O O O Hf O O Hf O O O Hf O O O O O O Hf O Hf O O O Hf O O Hf O O Hf O O O Gd Lu Gd O O O Gd O Gd O O O O Gd Lu O Gd O", "tags": "11101001101000111110100100000011100101010110010010110101001111001000111022211212212212111122111211121212112121212212112221222121211121221212122111111111111111111111", "positions_angstrom": [[2.585, 5.957, 10.031], [4.818, 5.709, 13.579], [4.71, 0.116, 9.852], [3.048, 6.274, 8.516], [5.606, 6.063, 10.169], [3.704, 4.766, 6.051], [3.866, 1.414, 7.562], [3.535, 1.579, 13.124], [9.887, 0.513, 12.186], [5.513, 8.206, 5.436], [6.328, 7.781, 12.438], [8.765, 9.824, 6.369], [5.03, 0.634, 8.378], [2.208, 0.648, 5.613], [3.513, 10.223, 10.869], [5.1, 1.05, 13.37], [5.674, 7.231, 9.067], [0.234, 8.618, 12.698], [8.439, 1.429, 9.932], [8.962, 6.721, 6.56], [2.286, 5.728, 12.449], [8.94, 5.704, 7.84], [10.147, 10.12, 5.525], [1.638, 5.163, 11.088], [7.987, 1.631, 8.356], [7.657, 6.452, 5.59], [0.04, 3.918, 8.997], [5.44, 9.821, 7.487], [5.764, 9.775, 5.88], [8.961, 4.293, 8.637], [3.759, 8.992, 11.925], [7.299, 8.052, 11.182], [0.822, 1.381, 9.424], [3.611, 1.467, 5.961], [2.461, 5.691, 5.448], [6.564, 1.728, 13.823], [8.666, 0.412, 7.559], [8.85, 1.653, 11.496], [1.766, 6.825, 7.695], [0.962, 10.254, 9.2], [6.324, 6.992, 7.634], [8.298, 4.501, 10.104], [3.572, 3.68, 17.294], [6.371, 1.542, 8.429], [6.106, 6.777, 6.028], [8.425, 6.957, 10.821], [8.414, 3.063, 7.707], [5.112, 5.533, 5.625], [2.299, 9.754, 9.922], [1.471, 6.856, 6.086], [6.485, 8.44, 9.83], [10.276, 9.493, 10.049], [4.819, 0.511, 5.285], [5.128, 8.583, 15.201], [8.879, 8.308, 6.965], [6.364, 3.199, 14.314], [3.632, 4.993, 7.672], [3.628, 3.132, 5.639], [0.087, 5.64, 11.193], [9.984, 2.818, 11.351], [9.868, 9.446, 11.63], [8.228, 9.264, 11.787], [1.202, 9.896, 6.031], [1.726, 8.403, 5.552], [8.929, 5.485, 11.255], [1.096, 9.805, 7.636], [4.09, 7.516, 8.715], [7.354, 10.024, 5.552], [8.642, 5.234, 12.809], [1.828, 3.591, 10.76], [0.554, 2.828, 10.102], [10.402, 6.494, 5.818], [4.096, 9.496, 23.281], [9.352, 9.492, 23.294], [5.242, 0.743, 23.715], [7.658, 4.74, 17.89], [1.343, 4.5, 20.116], [0.316, 2.491, 21.897], [1.031, 4.568, 14.694], [5.568, 5.995, 21.896], [5.238, 4.246, 23.711], [4.265, 7.731, 19.769], [4.092, 5.993, 23.281], [8.098, 2.492, 21.71], [1.588, 7.714, 16.66], [1.433, 0.743, 22.179], [6.588, 6.412, 17.196], [8.618, 7.555, 16.644], [1.826, 9.222, 18.23], [5.315, 7.987, 17.08], [0.319, 9.493, 21.898], [8.094, 5.995, 21.71], [7.86, 7.174, 14.83], [9.394, 0.627, 18.807], [9.378, 3.573, 18.454], [1.428, 7.742, 22.175], [8.608, 0.249, 16.714], [8.259, 2.19, 19.533], [6.992, 3.845, 19.596], [2.802, 0.748, 23.654], [5.518, 1.008, 18.43], [10.495, 7.738, 23.709], [2.995, 6.235, 19.362], [5.238, 7.744, 23.712], [2.52, 0.628, 13.969], [3.939, 0.927, 19.694], [8.056, 0.744, 23.672], [3.271, 9.504, 19.596], [4.093, 2.493, 23.283], [1.583, 9.339, 15.5], [2.841, 5.99, 21.692], [7.341, 1.669, 17.651], [1.43, 4.241, 22.176], [2.847, 9.504, 21.694], [3.487, 7.145, 17.368], [5.573, 9.496, 21.902], [10.402, 6.175, 19.672], [10.387, 6.9, 15.864], [2.799, 4.245, 23.65], [9.35, 2.489, 23.293], [0.313, 5.99, 21.893], [9.615, 7.94, 20.005], [8.053, 7.744, 23.667], [6.684, 4.244, 22.192], [10.495, 4.24, 23.711], [7.589, 1.777, 12.473], [2.846, 2.491, 21.693], [9.09, 9.515, 15.054], [2.799, 7.745, 23.644], [8.923, 6.211, 18.256], [0.04, 9.532, 19.304], [8.341, 4.46, 16.043], [9.348, 5.99, 23.292], [1.386, 0.522, 20.077], [8.052, 4.243, 23.666], [8.102, 9.501, 21.711], [3.076, 4.892, 14.31], [10.5, 0.74, 23.714], [1.574, 7.592, 20.155], [6.688, 0.745, 22.196], [7.214, 9.096, 16.92], [5.572, 2.494, 21.903], [6.683, 7.744, 22.193], [7.162, 0.66, 14.89], [3.186, 1.135, 11.586], [10.024, 1.471, 15.862], [0.237, 6.431, 13.8], [7.106, 9.046, 14.217], [6.947, 5.208, 14.303], [6.725, 0.904, 20.058], [2.365, 6.994, 14.76], [4.512, 2.373, 17.424], [4.384, 6.747, 11.782], [2.008, 3.142, 17.341], [3.268, 9.026, 14.17], [1.213, 6.223, 18.146], [3.335, 3.122, 13.43], [3.749, 4.439, 18.754], [9.839, 9.035, 17.445], [2.288, 2.48, 19.5], [0.329, 0.093, 14.408], [3.94, 4.598, 16.057], [10.459, 3.589, 16.378], [4.776, 9.7, 18.039]]}, "structure_after_r2SCAN": {"cell_angstrom": [10.5, 10.5, 29.0], "elements": "O O O Si O Si O Si O O O Si Si O Si O Si O O Si O O O Si Si O O O Si Si O Si O Si O Si O Si O Si O O Si O Si O O O O Si O O O O O O O O O O Si O Si O Si O O O O O Si O Hf Hf O Hf O O O O O O Hf O Hf Hf O Hf O Hf O O O O O Hf Hf Hf O O Hf O Hf O O O O Hf Hf O O O Hf O O O Hf O O Hf O O O Hf O O O O O O Hf O Hf O O O Hf O O Hf O O Hf O O O Gd Lu Gd O O O Gd O Gd O O O O Gd Lu O Gd O", "tags": "11101001101000111110100100000011100101010110010010110101001111001000111022211212212212111122111211121212112121212212112221222121211121221212122111111111111111111111", "positions_angstrom": [[2.55, 5.954, 10.011], [4.728, 5.781, 13.524], [4.72, 0.149, 9.86], [3.048, 6.274, 8.516], [5.611, 6.05, 10.153], [3.704, 4.766, 6.051], [3.866, 1.414, 7.562], [3.451, 1.667, 13.076], [9.865, 0.551, 12.173], [5.513, 8.206, 5.436], [6.329, 7.839, 12.453], [8.765, 9.824, 6.369], [5.03, 0.634, 8.378], [2.208, 0.648, 5.613], [3.499, 10.296, 10.858], [5.013, 1.134, 13.329], [5.674, 7.224, 9.065], [0.199, 8.663, 12.676], [8.446, 1.435, 9.919], [8.962, 6.721, 6.56], [2.22, 5.819, 12.428], [8.94, 5.704, 7.84], [10.147, 10.12, 5.525], [1.587, 5.2, 11.089], [7.987, 1.631, 8.356], [7.657, 6.452, 5.59], [0.04, 3.918, 8.997], [5.44, 9.821, 7.487], [5.764, 9.775, 5.88], [8.961, 4.293, 8.637], [3.749, 9.084, 11.921], [7.283, 8.091, 11.179], [0.828, 1.402, 9.429], [3.611, 1.467, 5.961], [2.461, 5.691, 5.448], [6.505, 1.752, 13.768], [8.666, 0.412, 7.559], [8.817, 1.68, 11.486], [1.766, 6.825, 7.695], [0.969, 10.277, 9.192], [6.324, 6.992, 7.634], [8.262, 4.506, 10.084], [3.597, 3.756, 17.165], [6.371, 1.542, 8.429], [6.106, 6.777, 6.028], [8.392, 6.982, 10.803], [8.414, 3.063, 7.707], [5.112, 5.533, 5.625], [2.313, 9.784, 9.896], [1.471, 6.856, 6.086], [6.441, 8.454, 9.833], [10.279, 9.523, 10.028], [4.819, 0.511, 5.285], [5.134, 8.538, 15.179], [8.879, 8.308, 6.965], [6.371, 3.226, 14.28], [3.632, 4.993, 7.672], [3.628, 3.132, 5.639], [0.026, 5.645, 11.161], [9.951, 2.845, 11.35], [9.851, 9.493, 11.601], [8.216, 9.319, 11.718], [1.202, 9.896, 6.031], [1.726, 8.403, 5.552], [8.872, 5.498, 11.236], [1.096, 9.805, 7.636], [4.09, 7.516, 8.715], [7.354, 10.024, 5.552], [8.546, 5.256, 12.781], [1.798, 3.622, 10.796], [0.547, 2.841, 10.12], [10.402, 6.494, 5.818], [4.121, 9.538, 23.163], [9.378, 9.533, 23.176], [5.268, 0.784, 23.597], [7.635, 4.807, 17.865], [1.37, 4.554, 20.011], [0.342, 2.532, 21.779], [0.956, 4.647, 14.631], [5.594, 6.036, 21.778], [5.264, 4.287, 23.593], [4.339, 7.793, 19.549], [4.117, 6.034, 23.163], [8.124, 2.533, 21.592], [1.573, 7.76, 16.609], [1.459, 0.784, 22.061], [6.582, 6.463, 17.108], [8.6, 7.591, 16.629], [1.798, 9.282, 18.139], [5.285, 8.03, 17.086], [0.345, 9.534, 21.78], [8.119, 6.036, 21.592], [8.003, 7.207, 14.744], [9.425, 0.709, 18.785], [9.358, 3.682, 18.447], [1.454, 7.783, 22.057], [8.615, 0.27, 16.702], [8.24, 2.233, 19.454], [6.956, 3.886, 19.538], [2.828, 0.789, 23.536], [5.503, 1.072, 18.338], [10.521, 7.779, 23.591], [3.004, 6.294, 19.264], [5.264, 7.785, 23.594], [2.428, 0.69, 13.887], [3.946, 0.976, 19.585], [8.082, 0.785, 23.554], [3.265, 9.555, 19.482], [4.119, 2.534, 23.165], [1.514, 9.393, 15.46], [2.867, 6.031, 21.574], [7.356, 1.701, 17.587], [1.455, 4.282, 22.058], [2.873, 9.545, 21.576], [3.452, 7.19, 17.27], [5.599, 9.537, 21.784], [10.4, 6.176, 19.587], [10.365, 6.938, 15.916], [2.824, 4.286, 23.532], [9.376, 2.53, 23.175], [0.339, 6.032, 21.775], [9.699, 7.946, 19.97], [8.079, 7.785, 23.549], [6.709, 4.285, 22.074], [10.521, 4.281, 23.593], [7.529, 1.791, 12.42], [2.872, 2.532, 21.575], [9.082, 9.571, 15.044], [2.825, 7.786, 23.526], [8.878, 6.284, 18.239], [0.049, 9.576, 19.273], [8.3, 4.518, 16.032], [9.373, 6.031, 23.174], [1.42, 0.536, 19.98], [8.078, 4.284, 23.548], [8.128, 9.542, 21.593], [2.977, 4.994, 14.262], [10.525, 0.782, 23.596], [1.659, 7.691, 20.054], [6.714, 0.786, 22.078], [7.18, 9.122, 16.816], [5.598, 2.535, 21.785], [6.709, 7.786, 22.075], [7.096, 0.658, 14.808], [3.136, 1.225, 11.524], [9.996, 1.488, 15.826], [0.016, 6.512, 13.81], [7.089, 9.057, 14.262], [6.818, 5.286, 14.333], [6.721, 0.947, 19.959], [2.306, 7.049, 14.745], [4.547, 2.456, 17.32], [4.329, 6.823, 11.726], [2.04, 3.206, 17.19], [3.258, 9.081, 14.168], [1.206, 6.277, 18.089], [3.246, 3.205, 13.403], [3.753, 4.528, 18.617], [9.744, 9.09, 17.466], [2.289, 2.52, 19.368], [0.289, 0.134, 14.368], [3.991, 4.68, 15.936], [10.423, 3.63, 16.314], [4.737, 9.798, 17.896]]}, "run_times": ["melt and quench of 2 cells with the learned potential PET-MAD, 64 runs (164 atoms): 1,991 to 5,593 s each on 4 vCPUs (AMD EPYC, Intel Xeon).", "r²SCAN relaxation in VASP, 128 runs (164 atoms): 2,190 to 6,919 s each on 16 vCPUs (AMD EPYC, Intel Xeon).", "a step, with no result as it stopped with an error, 8 runs: 3,705 to 4,633 s each on 16 vCPUs (AMD EPYC, Intel Xeon)."]}